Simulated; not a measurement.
{"formula": "ThMgSn", "space_group": "I4/mmm", "property": "relaxed structure and formation energy", "method": {"name": "r²SCAN", "program": "our DFT code", "known_error": "On alloys and other crystals with few anions or none in our tests, it missed measured formation enthalpies by 0.05 eV per atom and volumes by 1.5% on average. Its competing phases and elements may have used any of our builds. Put on one zero, their energies agreed within 0.13 meV per atom in nine of ten, but about one magnetic run in fifty ended in another state."}, "notes": ["A learned potential took the relaxation's first steps, and DFT finished it. No distortion of lower symmetry was looked for, except any that an order of spins or orbitals brings, so the crystal may be unstable against one.", "The values with spin–orbit coupling rest on a further run, with no atom moved. All the others leave it out. In our tests on ThN and ThTe, the coupling raised the formation energy by 0.01 eV per atom in our DFT code, but by 0.06 and 0.03 in VASP.", "The hull is built from a list of measured and predicted phases of these elements, in the same method. Most of those were relaxed by a learned potential and then loosely by DFT, which in a few left the potential's cell as it was.", "In our tests the cohesive energies of Th to Cm missed by up to 1 eV per atom.", "The states at the Fermi level are averaged over about 0.1 eV.", "The formation energy is relative to fcc Th, hcp Mg and grey Sn.", "r²SCAN puts grey tin, the reference for Sn, about 0.1 eV per atom too far below white tin, the metal (against the real difference in Mehl et al., arXiv:2010.07168). So a metal's formation energy can be about 0.1 eV too high for each Sn atom, as our fit to measured intermetallics also finds, with a wide scatter. That changes its energy above the hull only where elemental Sn is a competing phase.", "Thorium has no stable isotope, so this crystal is radioactive."], "structure": {"cell": {"a": 4.47, "c": 16.334}, "sites": [["Th", "4e", 0, 0, 0.1715], ["Mg", "4c", 0, 0.5, 0], ["Sn", "4e", 0, 0, 0.371]], "relaxed_in": "r²SCAN", "before_relaxation": {"source": "a calculated one from the Alexandria database", "space_group": "I4/mmm", "cell": {"a": 4.474, "c": 16.334}, "sites": [["Th", "4e", 0, 0, 0.1713], ["Mg", "4c", 0, 0.5, 0], ["Sn", "4e", 0, 0, 0.3703]]}}, "values": {"formation_energy_eV_per_atom": -0.528, "energy_above_hull_meV_per_atom": 0, "cohesive_energy_eV_per_atom": 4.17, "band_gap_eV": 0.0, "states_at_fermi_level_per_eV_per_atom": 0.37, "unenhanced_sommerfeld_coefficient_mJ_per_K2_per_mol_of_atoms": 0.88, "density_g_per_cm3": 7.63, "volume_Å3_per_atom": 27.19, "magnetic_order": "none", "formation_energy_with_spin_orbit_eV_per_atom": -0.536, "band_gap_with_spin_orbit_eV": 0.0, "states_at_fermi_level_with_spin_orbit_per_eV_per_atom": 0.39, "dimensions_of_bonding": 3, "is_polar": false, "nearest_neighbours_Å": {"Mg–Sn": 3.07, "Th–Sn": 3.24}, "neighbours": {"Th": "5 Sn (4 at 3.24 and 1 at 3.26 Å), 4 Mg at 3.58 Å and 4 Th at 4.07 Å", "Mg": "4 Sn at 3.07 Å, 4 Mg at 3.16 Å and 4 Th at 3.58 Å", "Sn": "4 Mg at 3.07 Å and 5 Th (4 at 3.24 and 1 at 3.26 Å)"}, "lowest_mixture_of_other_formulas": [{"formula": "Th5Sn4", "space_group": "P6_3/mcm", "share_of_atoms": 0.6, "formation_energy_eV_per_atom": -0.664, "structure_is_from": "the Materials Project"}, {"formula": "Mg2Sn", "space_group": "Fm-3m", "share_of_atoms": 0.2, "formation_energy_eV_per_atom": -0.26, "structure_is_from": "the Materials Project"}, {"formula": "Mg", "share_of_atoms": 0.2}], "energy_above_that_mixture_meV_per_atom": -77}, "notes_on_the_results": {"notes": ["Another structure of this formula, one built by analogy with a form of CeMgSn, in space group Pnma, lies 51 meV per atom above the crystal.", "The relaxed crystal is itself among the listed phases, one from Alexandria.", "No lower state came from starting with parallel spins."]}, "run_times": {"relaxation_and_ground_state": ["The learned potential PET-MAD, first guess at the structure, which DFT may not use (6 atoms): 11 s on 4 vCPUs (AMD EPYC).", "Our DFT code, r²SCAN single point, 5 runs (6 atoms): from 10 s (243 k-points, light settings) to 19 s (512 k-points) on 4 vCPUs (Intel Xeon), summing to 73 s.", "Our DFT code, r²SCAN relaxation (6 atoms, 243 k-points, 5 steps): 21 s on 4 vCPUs (Intel Xeon).", "Our DFT code, r²SCAN single point with band energies (6 atoms, 400 k-points, bands at 157 k-points): 20 s on 4 vCPUs (Intel Xeon).", "Our DFT code, r²SCAN single point with density of states (6 atoms, 147 k-points, 1,176-point k-mesh for the density of states): 16 s on 4 vCPUs (Intel Xeon).", "Our DFT code, r²SCAN+SOC single point with density of states (6 atoms, 147 k-points, 1,176-point k-mesh for the density of states): 17 s on 16 vCPUs (Intel Xeon).", "Together these used 14 vCPU-minutes."]}}